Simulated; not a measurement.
{"title": "Selective deposition: Ta(NtBu)(NMe₂)₃ [(tert-butylimido)tris(dimethylamido)tantalum] on a layer of the inhibitor SiMe₃(NMe₂) [(dimethylamino)trimethylsilane] on bare Mo(110)", "layer": {"each_molecule_binds_by": "SiMe₃(NMe₂) → SiC₅H₁₄N* + ½ H₂", "molecules_in_the_full_cell": 3, "molecules_per_nm2": 2.0, "note": "The layer is taken as given here, whether or not it would form and last at a process's temperature."}, "notation": "A star marks what is bound to the surface, and an inhibitor's group is written as its formula in square brackets.", "series": [{"series": "Selective deposition: Ta(NtBu)(NMe₂)₃ [(tert-butylimido)tris(dimethylamido)tantalum] on a layer of SiMe₃(NMe₂) [(dimethylamino)trimethylsilane] on each surface", "what_changes": "the surface"}, {"series": "Selective deposition: each precursor on a layer of SiMe₃(NMe₂) [(dimethylamino)trimethylsilane] on bare Mo(110)", "what_changes": "the precursor"}, {"series": "Selective deposition: Ta(NtBu)(NMe₂)₃ [(tert-butylimido)tris(dimethylamido)tantalum] on a layer of each inhibitor on bare Mo(110)", "what_changes": "the inhibitor"}], "method": {"slab": "The slab was cut from the bulk crystal, with 4 atomic layers. The lowest 2 are held at the bulk's places. Its pattern was then repeated in a wider cell. Learned potentials proposed the layer's packing. For this record DFT relaxed all but the 44 held atoms of the slab's 151 (Mo₈₈Si₃C₁₅H₄₂N₃), in a periodic cell of 12.96 by 13.34 Å at 117° (1.54 nm²) that is 30 Å high. Those atoms and that height are the full layer's.", "dft": "Plane-wave PAW DFT, with a cutoff of 510 eV (around which the plane waves fade out), a 2×2 mesh of k-points shifted from Γ by 0.5 and 0.5 of a step, Gaussian smearing of 0.2 eV and a dipole correction. Each gas is one molecule in a box, at the same cutoff. Structures were converged on r²SCAN+rVV10's own forces, to 0.05 eV/Å, or at worst 0.1, unless a doubt says otherwise, by our optimiser, in which a learned potential only chooses the next point. Each energy is then a single point with a search for lower electronic states, magnetic ones included. The values in optB88-vdW and rev-vdW-DF2 are such single points on r²SCAN+rVV10's structures, and not those methods' own minima or saddles.", "search": "The structures were proposed by the potential PET-MAD (PET-MAD-S 1.6, learned from r²SCAN without spin), with D3(BJ) added. For binding, the whole precursor was dropped on the layer from up to 30 starts, and the lowest were briefly annealed with the layer. A reaction's own start counts as bound too, unless the potential's way in to it has a hump that would hinder it. A lower start behind such a hump is noted, or listed as a reaction if it binds by over 1.8 eV. Each search's energies count from the lowest, in DFT, of a few forms of the layer alone, among them any lower one that it had itself made. These reactions were searched, unless a note says otherwise: the sort that is fastest on the clean face and up to two others, at the roomiest places that the layer leaves, and the likeliest of a few sorts of attack on the inhibitor. For each, the precursor was lowered into the layer from up to 30 starts, held with its bonds half made, and annealed. The lowest structures were climbed to saddles, or scanned along those bonds. Where the top was low, the precursor was also drawn back out by stages, to look for a higher point on its way in. DFT then converged the best path's top and its products, but didn't follow the path between them. A saddle has a negative curvature in DFT along the reacting bonds, and may have soft unstable motions besides. Where none was reached, the top is a structure that springs held, without the springs' energy, which can lie above or below the true saddle. Where the way in has a top too, the values are for the one whose free energy at 500 K is estimated to be higher, and each rate takes whichever is higher by its own method and temperature. A second learned potential also annealed some of the best structures, and its structure is used where DFT found that clearly lower. A lower pose or path, or another reaction altogether, may exist.", "states": "All of these are r²SCAN+rVV10's, unless a key names another method. An atom's number is its place in the cell, and a bonded neighbour is any atom within about 1.3 times the sum of the covalent radii, which at a saddle can be a mere contact. Energies count from the surface before the step, with any arriving gas far away. Atoms' moments are Hirshfeld's. The dipole is the whole cell's, and is positive where its positive end is on top. The room above a site is the mean distance to the inhibitors' nearest heavy atom from points 1.5, 3 and 4.5 Å above it, each counted up to 6 Å. Positions are those of the precursor and the atoms that hold it, with the vacuum along +z.", "rates": "Rates are by transition-state theory, from each named method's energies on r²SCAN+rVV10's structures, with a value for each temperature. The spread is the range of the methods' logarithms. rev-vdW-DF2 and optB88-vdW are close kin, so their agreement shows little. Gases are ideal, with their translation, rigid rotation, symmetry number and spin. Estimated vibrations come from a rule of ours, which turns a gas's rigid motions into soft vibrations and is fitted to calculated ones, so their prefactors are only typical ones. On 919 calculated states, most of them outside that fit, it misses the free energy's thermal part by 12% on average (about 13-fold in a rate at 280 °C), and by far more with bulky ligands, so it's shifted to match a like calculated state where there is one. For a bulky precursor that is bonded or reacting on an insulator's layer, that shift instead comes from fits of ours to how tightly its structure is held, made on about 4,000 calculated states. With each face left out in turn, they miss those states' thermal part by 5% on average (about threefold in a rate at 250 °C). They're less sure in the most crowded states, and at a top that is no saddle. On a conductor's layer the same fits are used, and are less sure, since they were made on insulators. They're corrected there by half of their mean miss on the clean face, for that precursor or else for others. Every site is taken to cover 0.2 nm², to match the calculated one, to ignore its neighbours and to trap each molecule that strikes it while it's empty. Desorption follows from that by detailed balance. “At once” marks a constant over kT/h, about 10¹³ s⁻¹, where this theory fails and no spread is given. A reaction's rate is how fast an unreacted site is converted for good, if that were its only reaction. A product can fall back until its by-product leaves, or until a further step uses it up, which is assumed to take a second. Only the time that a site spends unreacted is counted, so a rate can exceed that step's. An H atom that splits off an arriving molecule on a metal is assumed not to return. The rate includes the wait for a molecule, so it can't exceed the collisions, and methods that all reach that limit may still differ on the barrier. Tunnelling, other conformers and a weakly bound molecule's free gliding are left out, so the spread isn't the whole error. These are single steps on an ideal face, and not rates of growth."}, "known_errors": ["This method's transition states missed our check against measurements: r²SCAN+rVV10 put 18 of 19, mostly of small molecules on silicon and metals, lower against the gas than experiments do, and was off by 0.38 eV on average (76% of their mean size, or 3.7 decades in a rate at 250 °C), and rev-vdW-DF2 by 0.30 eV (59%). A second check judged r²SCAN+rVV10's mean errors by pass marks that we fixed beforehand. Its measurements are mostly of small molecules, and its desorptions mostly of weakly bound ones, near 200 K. The 55 free-energy barriers to desorption from metals were 22% off, mostly too high, which passes, but is no better than guessing one value for all (rev-vdW-DF2 was 30% off, mostly too low, and misses). Without Au and Ag r²SCAN+rVV10's error is 32%, which would miss. The 31 on bare oxides and graphite were 18% off, which passes (rev-vdW-DF2 was 29% off, and misses). The 20 prefactors of desorption were 1.5 decades off, mostly too high, which only just passes, but is no better than guessing one value for all. The 16 free-energy barriers to a first reaction on metals were 26% off, mostly too low, which misses (rev-vdW-DF2 was 26% off, mostly too low, and misses). The 14 free-energy barriers to a layer's decomposition on metals were 51% off, mostly too high, which misses, and is no better than guessing one value for all (rev-vdW-DF2 was 50% off, and misses). The worst was four times too high, in a perfect layer that left its fragments no free site, and 3 more layers gave no value. The 10 chances that a precursor reacts at a collision were 4.2 decades off, too high in 8, which misses, and is no better than guessing one value for all (rev-vdW-DF2 was 4.0 decades off, too high in 8, and misses). About half of those references are our estimates from the dose that saturates a face, whereas the calculation is for its best site. The 12 chances that H₂ or CH₄ reacts at a collision with a metal were 1.6 decades off, too high in 12, which passes (rev-vdW-DF2 was 1.0 decades off, too high in 10, and passes). The 43 full layers' densities were 27% off, which misses. On metals the outcome was right for 42 of 43 molecules that react on heating, and 18 of 27 that leave whole, which misses. Another 5 of its slowest cases hadn't ended. No rate was checked for a precursor of Mo, Ru or Hf, on a native oxide, or for any precursor on a layer.", "The layer is one packing in a small periodic cell, on an ideal slab, and a missing molecule repeats in every cell. A real layer has a range of gaps, and boundaries and dirt, and can spread aside to make room. A co-reactant can also change it, as by hydrolysing a silane's remaining ligands. So these numbers don't say whether a real film grows. No barrier in a layer has been checked against a measurement.", "Forty cases on layers were searched again, from another seed and with twice the effort. In r²SCAN+rVV10, 76 bound states moved by 0.06 eV on average (5% of the binding), and three were lower by 0.2 to 0.9 eV. 126 reactions' tops moved by 0.15 eV (13% of their mean distance from the gas's level): 12 were lower by 0.2 to 1.3 eV, and 14 higher by 0.2 to 1.0. So the fastest rate at 250 °C moved over a hundredfold on 17 of 75 faces. Both searches share their potentials and their rules for sites, and can miss the same path.", "Outside the rates, energies are electronic ones, extrapolated to no smearing, with no zero-point, thermal or entropy terms and no spin–orbit coupling. They hold for this slab and coverage, and the slab's size wasn't varied for this case.", "These are calculated steps on ideal slabs, and no forecast of whether or where a film grows, even where the methods agree. A rule that we built on such steps called 22 of 50 published cases of selective deposition rightly (44%), where always saying “no selectivity” gets 25."], "on_the_full_layer": {"the_layer_alone": {"room_above_the_roomiest_site_Å": 2.6, "work_function_eV": 2.84, "dipole_e_Å": 1.72}, "binding": {"value": {"quantity": "adsorption energy of the whole precursor, which is negative where it binds", "eV": {"r²SCAN+rVV10": -0.67, "optB88-vdW": -0.93, "rev-vdW-DF2": -0.52}, "agreement": "The slab's 3 methods with dispersion agree on the sign, and span 0.41 eV, or 61% of r²SCAN+rVV10's value."}, "held_by": "no bond or hydrogen bond, going by distances", "shortest_distances_Å": {"its H to the face's Mo": 2.79}, "height_of_its_Ta_above_the_undisturbed_layer's_highest_heavy_atom_Å": 1.6, "bader_charge_of_the_bound_molecule_e": -0.05}, "reactions": [{"sort": "scission of its Ta–NMe₂ bond", "equation": "Ta(NtBu)(NMe₂)₃ → Ta(NtBu)(NMe₂)₂* + NMe₂*"}, {"sort": "scission of one of its C–H bonds", "equation": "Ta(NtBu)(NMe₂)₃ → C₁₀H₂₆N₄Ta* + H*, by C–H scission", "outcome": "DFT converged a saddle, which in the learned potential leads from the whole precursor to the products. On the way in between the inhibitors, the potential found no hump that lay above both its own top of the reaction and a level 1.1 eV under the gas.", "doubts": ["Some of these results are doubtful; see the notes after them."], "values": [{"quantity": "energy of the saddle, from the layer and the gas apart", "eV": {"r²SCAN+rVV10": 0.59, "optB88-vdW": 0.58, "rev-vdW-DF2": 0.82}, "agreement": "The slab's 3 methods with dispersion agree on the sign, and span 0.24 eV, or 41% of r²SCAN+rVV10's value."}, {"quantity": "barrier, from the bound precursor to the saddle", "eV": {"r²SCAN+rVV10": 1.26, "optB88-vdW": 1.51, "rev-vdW-DF2": 1.33}, "agreement": "The slab's 3 methods with dispersion span 0.25 eV, or 20% of r²SCAN+rVV10's value."}, {"quantity": "that top less the same reaction's on the clean face, each from its own reactants apart, in its own cell and at its own best site, which needn't be the same one", "eV": {"r²SCAN+rVV10": 4.09, "optB88-vdW": 3.43, "rev-vdW-DF2": 3.79}, "agreement": "The slab's 3 methods with dispersion agree on the sign, and span 0.66 eV, or 16% of r²SCAN+rVV10's value."}, {"quantity": "reaction energy with all the products on the surface, from the layer and the gas apart", "eV": {"r²SCAN+rVV10": 0.06, "optB88-vdW": 0.02, "rev-vdW-DF2": 0.31}, "agreement": "The slab's 3 methods with dispersion agree on the sign, and span 0.29 eV, about a value near zero."}], "states": [{"state": "the reaction's top", "energy_eV": 0.59, "lengths_Å": {"C167–H170": 1.78, "H170–Mo74": 1.92, "C167–Mo74": 2.69}, "height_of_its_Ta_above_the_undisturbed_layer's_highest_heavy_atom_Å": 0.9, "bonded_neighbours_Å": {"Mo74": "H170 1.92, C167 2.69, 10 Mo at 2.71 to 3.20", "C167": "H171 1.09, H172 1.10, N168 1.39, Mo74 2.69", "H170": "Mo74 1.92, Mo70 2.16"}, "bader_charges_e": {"Mo74": 0.16, "C167": 0.29, "H170": -0.31}, "work_function_eV": 2.58, "dipole_e_Å": 1.94}, {"state": "the products on the surface", "energy_eV": 0.06, "lengths_Å": {"C167–H170": 5.09, "H170–Mo74": 2.05, "C167–Mo74": 5.06}, "height_of_its_Ta_above_the_undisturbed_layer's_highest_heavy_atom_Å": 1.8, "bonded_neighbours_Å": {"Mo74": "H170 2.05, 10 Mo at 2.63 to 3.17", "C167": "H171 1.08, H172 1.09, N168 1.36", "H170": "Mo73 1.91, Mo78 2.04, Mo74 2.05"}, "bader_charges_e": {"Mo74": 0.08, "C167": 0.41, "H170": -0.51}, "moments_muB": {"cell": 0.94, "Mo74": 0.0, "C167": 0.49, "H170": 0.0}, "work_function_eV": 2.68, "dipole_e_Å": 1.86}], "positions_Å": {"the reaction's top": "Mo70 3.46 5.98 12.63; Mo74 0.80 5.41 12.69; Ta152 1.47 6.03 18.37; C153 4.43 5.25 20.81; C154 4.51 5.80 19.38; C155 5.21 7.17 19.40; C156 5.31 4.83 18.51; N157 3.19 5.94 18.84; H158 3.83 5.92 21.44; H159 5.42 5.16 21.25; H160 3.96 4.27 20.81; H161 6.23 7.07 19.79; H162 4.67 7.86 20.05; H163 5.26 7.59 18.40; H164 5.29 5.17 17.47; H165 6.35 4.78 18.84; H166 4.88 3.83 18.55; C167 1.59 5.30 15.26; N168 1.10 5.96 16.39; C169 -0.26 6.43 16.20; H170 1.82 6.46 13.93; H171 2.61 4.94 15.37; H172 0.89 4.53 14.89; H173 -0.65 6.90 17.11; H174 -0.92 5.61 15.92; H175 -0.29 7.17 15.39; C176 -0.52 3.71 18.50; N177 0.51 4.47 19.17; C178 0.85 3.88 20.45; H179 -0.69 4.08 17.49; H180 -1.47 3.74 19.05; H181 -0.23 2.65 18.41; H182 1.59 4.48 20.98; H183 -0.04 3.79 21.09; H184 1.27 2.86 20.33; C185 1.55 8.81 19.76; N186 0.79 7.69 19.24; C187 -0.63 7.88 19.48; H188 2.61 8.67 19.54; H189 1.23 9.75 19.29; H190 1.42 8.92 20.84; H191 -1.20 6.98 19.23; H192 -0.83 8.11 20.54; H193 -1.03 8.71 18.88"}, "notes_on_the_results": {"doubts": ["Its product has a TaC₁₀H₂₆N₄ with no bond to the face or the layer. Whether that would stay wasn't calculated."]}}, {"sort": "an attack at the N that anchors the inhibitor, with a ligand going to the face's Mo", "equation": "[C₅H₁₄NSi]* + Ta(NtBu)(NMe₂)₃ → NMe₂* + [C₅H₁₄NSi]Ta(NtBu)(NMe₂)₂*", "outcome": "DFT converged a saddle. On the way in between the inhibitors, the potential found no hump that lay above both its own top of the reaction and a level 1.1 eV under the gas.", "doubts": ["Some of these results are doubtful; see the notes after them."], "values": [{"quantity": "energy of the saddle, from the layer and the gas apart", "eV": {"r²SCAN+rVV10": 1.57, "optB88-vdW": 1.43, "rev-vdW-DF2": 1.71}, "agreement": "The slab's 3 methods with dispersion agree on the sign, and span 0.28 eV, or 18% of r²SCAN+rVV10's value."}, {"quantity": "barrier, from the bound precursor to the saddle", "eV": {"r²SCAN+rVV10": 2.24, "optB88-vdW": 2.37, "rev-vdW-DF2": 2.23}, "agreement": "The slab's 3 methods with dispersion span 0.14 eV, or 6% of r²SCAN+rVV10's value."}, {"quantity": "reaction energy with all the products on the surface, from the layer and the gas apart", "eV": {"r²SCAN+rVV10": 0.12, "optB88-vdW": -0.03, "rev-vdW-DF2": 0.27}, "agreement": "The slab's 3 methods with dispersion lie on both sides of zero, and span 0.30 eV, or 250% of r²SCAN+rVV10's value."}], "states": [{"state": "the reaction's top", "energy_eV": 1.57, "lengths_Å": {"Ta152–N123": 2.21, "Ta152–N168": 3.53, "N168–Mo77": 5.08}, "height_of_its_Ta_above_the_undisturbed_layer's_highest_heavy_atom_Å": 0.9, "bonded_neighbours_Å": {"Mo77": "10 Mo at 2.63 to 3.17", "N123": "C122 1.48, C124 1.50, Si110 1.83, Ta152 2.21", "Ta152": "N157 1.76, N177 1.96, N186 1.99, N123 2.21, C122 2.70", "N168": "C167 1.36, C169 1.44"}, "bader_charges_e": {"Mo77": -0.09, "N123": -1.48, "Ta152": 2.46, "N168": -1.11}, "work_function_eV": 2.39, "dipole_e_Å": 2.11}, {"state": "the products on the surface", "energy_eV": 0.12, "lengths_Å": {"Ta152–N123": 2.17, "Ta152–N168": 5.4, "N168–Mo77": 3.23}, "height_of_its_Ta_above_the_undisturbed_layer's_highest_heavy_atom_Å": 1.4, "bonded_neighbours_Å": {"Mo77": "10 Mo at 2.65 to 3.18", "N123": "C122 1.49, C124 1.49, Si110 1.86, Ta152 2.17", "Ta152": "N157 1.76, N177 1.97, N186 1.98, N123 2.17", "N168": "C167 1.43, C169 1.44, Mo82 2.04"}, "bader_charges_e": {"Mo77": -0.01, "N123": -1.47, "Ta152": 2.46, "N168": -1.17}, "work_function_eV": 1.74, "dipole_e_Å": 2.66}], "notes_on_the_results": {"doubts": ["Its saddle wasn't followed down to the reactants and the products."]}}], "not_searched": ["The clean face's reaction Ta(NtBu)(NMe₂)₃ → Ta(NMe₂)₃* + NtBu* wasn't searched here."], "rates": {"celsius": [150, 250, 350], "gas_pressure_Pa": 10, "log10_collisions_with_a_site_per_second": [4.1, 4.1, 4.0], "the_whole_molecule": {"vibrations": "estimated", "entropy_of_adsorption_J_per_mol_K_at_250_C_and_1_bar": -228, "desorption": {"log10_rate_constant_per_second": {"r²SCAN+rVV10": ["at once", "at once", "at once"], "rev-vdW-DF2": ["at once", "at once", "at once"], "optB88-vdW": [10.0, 11.9, "at once"]}}, "log10_share_of_sites_taken_if_it_did_not_react": {"r²SCAN+rVV10": [-9.0, -10.4, -11.2], "rev-vdW-DF2": [-10.8, -11.8, -12.5], "optB88-vdW": [-5.9, -7.8, -9.1], "spread": [4.9, 4.0, 3.4]}}, "reactions": [{"equation": "Ta(NtBu)(NMe₂)₃ → Ta(NtBu)(NMe₂)₂* + NMe₂*"}, {"equation": "Ta(NtBu)(NMe₂)₃ → C₁₀H₂₆N₄Ta* + H*, by C–H scission", "note": "By r²SCAN+rVV10 at 150 °C its H could return within a second, so its rate holds only if that H is carried off.", "vibrations": "estimated", "over_its_transition_state_from_the_bound_molecule": {"log10_prefactor_per_second_at_250_C": 12.0, "arrhenius_activation_energy_eV_at_250_C": {"r²SCAN+rVV10": 1.04, "rev-vdW-DF2": 1.12, "optB88-vdW": 1.3}, "log10_rate_constant_per_second": {"r²SCAN+rVV10": [-0.4, 2.0, 3.6], "rev-vdW-DF2": [-1.3, 1.2, 3.0], "optB88-vdW": [-3.5, -0.5, 1.5], "spread": [3.1, 2.5, 2.1]}}, "log10_reverse_rate_constant_per_second": {"r²SCAN+rVV10": [4.8, 6.0, 6.9], "rev-vdW-DF2": [5.1, 6.3, 7.1], "optB88-vdW": [4.5, 5.8, 6.7], "spread": [0.6, 0.5, 0.4]}, "log10_chance_that_a_colliding_molecule_reacts_before_it_leaves": {"r²SCAN+rVV10": [-13.5, -12.5, -11.7], "rev-vdW-DF2": [-16.3, -14.7, -13.5], "optB88-vdW": [-13.4, -12.4, -11.6], "spread": [2.9, 2.3, 1.9]}, "log10_rate_per_site_per_second_if_it_were_the_only_reaction": {"r²SCAN+rVV10": [-9.4, -8.4, -7.6], "rev-vdW-DF2": [-12.1, -10.6, -9.5], "optB88-vdW": [-9.3, -8.3, -7.6], "spread": [2.8, 2.3, 1.9]}}, {"equation": "[C₅H₁₄NSi]* + Ta(NtBu)(NMe₂)₃ → NMe₂* + [C₅H₁₄NSi]Ta(NtBu)(NMe₂)₂*, where the inhibitor's group is in square brackets", "note": "By r²SCAN+rVV10 at 350 °C its product mostly falls back, so its rate rests on the assumed further step, and would be higher if that is quicker.", "vibrations": "estimated", "over_its_transition_state_from_the_bound_molecule": {"log10_prefactor_per_second_at_250_C": 12.2, "log10_rate_constant_per_second": {"r²SCAN+rVV10": [-12.0, -7.4, -4.2], "rev-vdW-DF2": [-11.8, -7.2, -4.1], "optB88-vdW": [-13.5, -8.6, -5.2], "spread": [1.7, 1.4, 1.1]}}, "log10_rate_per_site_per_second_if_it_were_the_only_reaction": {"r²SCAN+rVV10": [-21.0, -17.8, -16.7], "rev-vdW-DF2": [-22.7, -19.1, -17.9], "optB88-vdW": [-19.4, -16.4, -15.5], "spread": [3.3, 2.7, 2.4]}}]}}, "on_the_layer_with_one_molecule_missing": {"the_layer_alone": {"room_above_the_roomiest_site_Å": 4.4, "work_function_eV": 3.23, "dipole_e_Å": 1.4}, "binding": {"value": {"quantity": "adsorption energy of the whole precursor, which is negative where it binds", "eV": {"r²SCAN+rVV10": -2.63, "optB88-vdW": -2.48, "rev-vdW-DF2": -2.24}, "agreement": "The slab's 3 methods with dispersion agree on the sign, and span 0.39 eV, or 15% of r²SCAN+rVV10's value."}, "held_by": "bonding of its Ta to the face's Mo and bonding of its N to the face's Mo", "shortest_distances_Å": {"its N to the face's Mo": 2.28, "its Ta to the face's Mo": 2.95}, "height_of_its_Ta_above_the_undisturbed_layer's_highest_heavy_atom_Å": -2.1, "bader_charge_of_the_bound_molecule_e": -0.52}, "reactions": [{"sort": "scission of its Ta–NMe₂ bond", "equation": "Ta(NtBu)(NMe₂)₃ → Ta(NtBu)(NMe₂)₂* + NMe₂*", "outcome": "DFT converged a saddle, which in the learned potential leads from the whole precursor to the products. On the way in between the inhibitors, the potential found no hump that lay above both its own top of the reaction and a level 1.1 eV under the gas.", "values": [{"quantity": "energy of the saddle, from the layer and the gas apart", "eV": {"r²SCAN+rVV10": -1.81, "optB88-vdW": -1.73, "rev-vdW-DF2": -1.47}, "agreement": "The slab's 3 methods with dispersion agree on the sign, and span 0.34 eV, or 19% of r²SCAN+rVV10's value."}, {"quantity": "barrier, from the bound precursor to the saddle", "eV": {"r²SCAN+rVV10": 0.82, "optB88-vdW": 0.75, "rev-vdW-DF2": 0.77}, "agreement": "The slab's 3 methods with dispersion span 0.07 eV, or 9% of r²SCAN+rVV10's value."}, {"quantity": "that top less the same reaction's on the clean face, each from its own reactants apart, in its own cell and at its own best site, which needn't be the same one", "eV": {"r²SCAN+rVV10": 2.08, "optB88-vdW": 1.71, "rev-vdW-DF2": 1.93}, "agreement": "The slab's 3 methods with dispersion agree on the sign, and span 0.37 eV, or 18% of r²SCAN+rVV10's value."}, {"quantity": "reaction energy with all the products on the surface, from the layer and the gas apart", "eV": {"r²SCAN+rVV10": -2.38, "optB88-vdW": -2.21, "rev-vdW-DF2": -1.96}, "agreement": "The slab's 3 methods with dispersion agree on the sign, and span 0.42 eV, or 18% of r²SCAN+rVV10's value."}], "states": [{"state": "the reaction's top", "energy_eV": -1.81, "lengths_Å": {"Ta131–N147": 2.99, "N147–Mo73": 2.1}, "height_of_its_Ta_above_the_undisturbed_layer's_highest_heavy_atom_Å": -2.2, "bonded_neighbours_Å": {"Mo73": "N147 2.10, 10 Mo at 2.61 to 3.29, Ta131 3.25", "Ta131": "N136 1.79, N165 2.01, N156 2.14, Mo69 2.99, Mo72 3.14, Mo68 3.16, Mo73 3.25", "N147": "C148 1.46, C146 1.46, Mo73 2.10"}, "bader_charges_e": {"Mo73": 0.3, "Ta131": 2.07, "N147": -1.17}, "work_function_eV": 2.91, "dipole_e_Å": 1.65}, {"state": "the products on the surface", "energy_eV": -2.38, "lengths_Å": {"Ta131–N147": 3.74, "N147–Mo73": 2.17}, "height_of_its_Ta_above_the_undisturbed_layer's_highest_heavy_atom_Å": -2.2, "bonded_neighbours_Å": {"Mo73": "N147 2.17, 10 Mo at 2.59 to 3.24, Ta131 3.42", "Ta131": "N136 1.80, N165 2.02, N156 2.13, Mo72 2.89, Mo68 3.05, Mo69 3.17, Mo73 3.42", "N147": "C148 1.46, C146 1.47, Mo73 2.17, Mo78 2.24"}, "bader_charges_e": {"Mo73": 0.29, "Ta131": 1.96, "N147": -1.16}, "work_function_eV": 2.88, "dipole_e_Å": 1.68}], "positions_Å": {"the reaction's top": "Mo68 4.20 11.22 12.83; Mo69 3.81 8.58 12.58; Mo72 1.54 10.77 12.60; Mo73 1.15 8.20 12.85; Ta131 2.86 9.63 15.22; C132 5.02 8.00 18.14; C133 3.92 7.37 17.26; C134 2.80 6.87 18.18; C135 4.49 6.20 16.48; N136 3.44 8.36 16.33; H137 4.62 8.84 18.71; H138 5.41 7.25 18.84; H139 5.83 8.36 17.52; H140 2.34 7.68 18.75; H141 2.02 6.36 17.61; H142 3.21 6.15 18.90; H143 3.70 5.68 15.92; H144 4.97 5.48 17.15; H145 5.21 6.56 15.75; C146 -0.32 8.76 15.73; N147 0.45 7.91 14.81; C148 0.64 6.59 15.38; H149 0.17 8.82 16.71; H150 -1.34 8.37 15.90; H151 -0.41 9.76 15.32; H152 1.70 6.35 15.44; H153 0.20 6.49 16.38; H154 0.14 5.80 14.77; C155 5.83 10.34 15.41; N156 4.54 10.94 15.06; C157 4.42 12.18 15.83; H158 5.91 9.33 14.98; H159 6.66 10.95 15.03; H160 5.93 10.24 16.50; H161 3.44 12.60 15.68; H162 5.16 12.91 15.47; H163 4.58 12.00 16.90; C164 2.05 10.48 18.07; N165 1.96 10.72 16.64; C166 1.14 11.89 16.45; H167 2.72 9.66 18.28; H168 1.06 10.25 18.50; H169 2.42 11.38 18.59; H170 1.01 12.11 15.39; H171 1.58 12.77 16.95; H172 0.16 11.73 16.91"}}], "not_searched": ["No further reaction was searched, since in the learned potential the precursor reacts freely with the face itself."], "rates": {"celsius": [150, 250, 350], "gas_pressure_Pa": 10, "log10_collisions_with_a_site_per_second": [4.1, 4.1, 4.0], "the_whole_molecule": {"vibrations": "estimated", "entropy_of_adsorption_J_per_mol_K_at_250_C_and_1_bar": -301, "desorption": {"log10_prefactor_per_second_at_250_C": 23.6, "arrhenius_activation_energy_eV_at_250_C": {"r²SCAN+rVV10": 2.59, "rev-vdW-DF2": 2.2, "optB88-vdW": 2.43}, "log10_rate_constant_per_second": {"r²SCAN+rVV10": [-7.2, -1.3, 2.7], "rev-vdW-DF2": [-2.6, 2.4, 5.8], "optB88-vdW": [-5.4, 0.1, 3.9], "spread": [4.6, 3.7, 3.1]}}, "log10_share_of_sites_taken_if_it_did_not_react": {"r²SCAN+rVV10": [0.0, 0.0, 0.0], "rev-vdW-DF2": [0.0, 0.0, -1.8], "optB88-vdW": [0.0, 0.0, -0.2], "spread": [0.0, 0.0, 1.8]}}, "reactions": [{"equation": "Ta(NtBu)(NMe₂)₃ → Ta(NtBu)(NMe₂)₂* + NMe₂*", "note": "By r²SCAN+rVV10 at 150 °C its product mostly falls back, so its rate rests on the assumed further step, and would be higher if that is quicker, as when its parts move apart on the metal or one of them desorbs.", "vibrations": "estimated", "over_its_transition_state_from_the_bound_molecule": {"log10_prefactor_per_second_at_250_C": 13.3, "arrhenius_activation_energy_eV_at_250_C": {"r²SCAN+rVV10": 0.81, "rev-vdW-DF2": 0.76, "optB88-vdW": 0.74}, "log10_rate_constant_per_second": {"r²SCAN+rVV10": [3.7, 5.5, 6.8], "rev-vdW-DF2": [4.3, 6.0, 7.2], "optB88-vdW": [4.6, 6.2, 7.4], "spread": [0.9, 0.7, 0.6]}}, "log10_reverse_rate_constant_per_second": {"r²SCAN+rVV10": [5.5, 7.0, 7.9], "rev-vdW-DF2": [6.5, 7.7, 8.6], "optB88-vdW": [6.7, 7.9, 8.7], "spread": [1.2, 0.9, 0.8]}, "log10_rate_of_first_reaching_its_product_per_site_per_second": {"r²SCAN+rVV10": [3.5, 4.1, 4.0], "rev-vdW-DF2": [3.9, 4.1, 4.0], "optB88-vdW": [4.0, 4.1, 4.0], "spread": [0.5, 0.0, 0.0]}, "log10_rate_per_site_per_second": {"r²SCAN+rVV10": [-1.9, -1.4, -1.2], "rev-vdW-DF2": [-2.2, -1.7, -3.2], "optB88-vdW": [-2.1, -1.7, -1.6], "spread": [0.3, 0.3, 2.0]}}]}}, "run_times": ["annealing of the layer with the learned potential PET-MAD and D3(BJ), 2 runs (130 to 151 atoms): 316 to 1,218 s each on 16 vCPUs (AMD EPYC, Intel Xeon).", "search for the precursor's poses on the layer with the learned potential PET-MAD and D3(BJ), 2 runs (172 to 193 atoms): 869 to 1,114 s each on 16 vCPUs (AMD EPYC).", "search for the precursor's reaction in the layer with the learned potential PET-MAD and D3(BJ), 4 runs (172 to 193 atoms): 2,926 to 4,161 s each on 16 vCPUs (AMD EPYC, Intel Xeon).", "r²SCAN+rVV10 relaxation of a molecule in the DFT code, with the learned potential PET-MAD choosing the steps (42 atoms): 210 s on 16 vCPUs (AMD EPYC).", "r²SCAN+rVV10 single point of a molecule in the DFT code, with a search for lower electronic states (42 atoms): 53 s on 16 vCPUs (AMD EPYC).", "r²SCAN+rVV10 relaxation, with the learned potential PET-MAD choosing the steps, 17 runs (130 to 193 atoms): 84 to 1,473 s each on 16 vCPUs (AMD EPYC, Intel Xeon).", "anneals by molecular dynamics, and relaxations with a learned potential, and not DFT, 9 runs (172 to 193 atoms): 82 to 204 s each on one shared H100.", "r²SCAN+rVV10 single point, with a search for lower electronic states, 12 runs (130 to 193 atoms): 899 to 3,611 s each on 16 vCPUs (AMD EPYC, Intel Xeon).", "r²SCAN+rVV10 held relaxation, with the learned potential PET-MAD choosing the steps, 2 runs (193 atoms): 274 to 1,251 s each on 16 vCPUs (AMD EPYC).", "r²SCAN+rVV10 search for a saddle in the DFT code, with the learned potential PET-MAD choosing the steps, 5 runs (172 to 193 atoms): 398 to 2,186 s each on 16 vCPUs (AMD EPYC, Intel Xeon).", "r²SCAN+rVV10 relaxation, with the learned potential PET-MAD choosing the steps (193 atoms): 816 s on 32 vCPUs (Intel Xeon).", "r²SCAN+rVV10 single point, with a search for lower electronic states (193 atoms): 384 s on 32 vCPUs (AMD EPYC).", "rev-vdW-DF2 single point, with a search for lower electronic states, 11 runs (130 to 193 atoms): 548 to 2,348 s each on 16 vCPUs (AMD EPYC, Intel Xeon).", "optB88-vdW single point, with a search for lower electronic states, 11 runs (130 to 193 atoms): 546 to 2,693 s each on 16 vCPUs (AMD EPYC, Intel Xeon).", "rev-vdW-DF2 single point of a molecule in the DFT code, with a search for lower electronic states (42 atoms): 107 s on 16 vCPUs (Intel Xeon).", "optB88-vdW single point of a molecule in the DFT code, with a search for lower electronic states (42 atoms): 33 s on 16 vCPUs (AMD EPYC).", "rev-vdW-DF2 single point, with a search for lower electronic states (193 atoms): 328 s on 32 vCPUs (AMD EPYC).", "optB88-vdW single point, with a search for lower electronic states (193 atoms): 584 s on 32 vCPUs (AMD EPYC)."]}